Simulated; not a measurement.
{"formula": "YPS4", "space_group": "I4_1/acd", "property": "elastic stiffness", "method": {"name": "r²SCAN, from the stresses under strains of about 1% with the atoms relaxed, at 0 K", "program": "dft", "known_error": "In our tests of r²SCAN on semiconductors and insulators without moments, the bulk modulus was typically 6% from the measured one (167 crystals), and the shear modulus 4%, mostly too high (57)."}, "notes": ["The constants are the independent ones, in Voigt's notation, with x along a and y in the plane of a and b.", "The first three moduli are a polycrystal's, as Hill's means of Reuss's and Voigt's bounds, and they give the sound speeds and the Debye temperature. The hydrostatic bulk modulus is a single crystal's, in the limit of zero pressure. The minimum conductivity is Cahill's estimate of what vibrations alone would carry in the same solid fully disordered, at high temperature, and isn't the crystal's.", "An elastically stable crystal can still have unstable vibrations.", "The remaining notes are on the crystal's structure and ground state.", "The gap in r²SCAN is typically 20 to 30% too narrow, by our tests."], "caution": "The crystal's structure or ground state is in some doubt; see the notes after the results.", "values": {"bulk_modulus_GPa": 44.6, "shear_modulus_GPa": 24.9, "young_modulus_GPa": 62.9, "poisson_ratio": 0.26, "elastically_stable": true, "elastic_constants_GPa": {"C11": 66.0, "C12": 31.9, "C13": 27.8, "C33": 98.9, "C44": 27.0, "C66": 25.3}, "density_g_per_cm3": 2.99, "hydrostatic_bulk_modulus_GPa": 44.1, "bulk_modulus_bounds_GPa": [44.1, 45.1], "shear_modulus_bounds_GPa": [24.4, 25.4], "universal_anisotropy_index": 0.24, "bulk_over_shear_modulus": 1.79, "young_moduli_along_x_y_z_GPa": [48.2, 48.2, 83.1], "linear_compressibilities_along_x_y_z_per_TPa": [8.74, 8.74, 5.2], "longitudinal_sound_speed_km_per_s": 5.1, "transverse_sound_speed_km_per_s": 2.88, "mean_sound_speed_km_per_s": 3.21, "debye_temperature_K": 336, "minimum_lattice_thermal_conductivity_W_per_m_K": 0.75}, "structure": {"origin_choice": 2, "cell": {"a": 10.74, "c": 19.095}, "sites": [["Y", "8a", 0, 0.25, 0.375], ["Y", "8b", 0, 0.25, 0.125], ["P", "16e", 0.0377, 0, 0.25], ["S", "32g", 0.0661, 0.0043, 0.8391], ["S", "32g", 0.0882, 0.1133, 0.0034]], "relaxed_in": "r²SCAN", "starting_structure": "a measured one from the Crystallography Open Database"}, "ground_state": {"method": "r²SCAN", "program": "dft", "energy_above_hull_meV_per_atom": 0, "magnetic_order": "none"}, "notes_on_the_results": {"notes": ["The remaining notes are on the crystal's structure and ground state.", "Only estimates put some other structures of this formula higher, so one may still be lower. They rest on stored DFT results in the DFT code's r²SCAN+rVV10, shifted by a fit to the scale of the DFT code's r²SCAN. Only the shift depends on structures that a learned potential relaxed."]}, "run_times": {"this_property": ["r²SCAN relaxation in a fixed cell for the elastic constants, 5 runs (48 atoms, 16 k-points): from 17 s (1 step) to 46 s (6 steps) on 16 vCPUs (AMD EPYC), summing to 2.8 min."]}}